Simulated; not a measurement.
{"formula": "SrLa2Ta2N6", "space_group": "I4/mmm", "property": "lattice thermal conductivity", "of": {"temperature_K": 300}, "method": {"name": "the phonons' Boltzmann equation with three-phonon, four-phonon and isotope scattering, and wave-like tunnelling between branches, on forces from r²SCAN", "program": "The DFT code, phono3py 4.13 and FourPhonon 1.3, with our own scripts for the force constants", "known_error": "In our test of r²SCAN near 300 K on 44 crystals that are bonded in three dimensions, it lay typically 13% above single crystals' measured values and 50% above polycrystals', and one in ten was off by a factor of 2."}, "notes": ["The crystal is taken as perfectly ordered, and any mixing of its elements on one kind of site, as in a solid solution, would usually lower the conductivity, and greatly if their masses differ widely.", "The conductivity is a mean over directions, for the perfect lattice as it is at 0 K, whether or not that survives to this temperature.", "The force constants were fitted to the forces in 80 randomly displaced supercells, with Born charges found by perturbation theory with r²SCAN.", "The strongest bonds set the cubic forces' share, which says little of a loosely held atom.", "The carriers' medians are weighted by the heat that each mode carries, and that of the free path needn't be the product of the other two. These medians follow whichever modes still carry the heat, so more scattering can raise them.", "The carriers' speed along a direction is only its part that way, and the figures that name no direction are of the mean.", "Branches are counted from the lowest at each wavevector.", "The phonons' mesh has 726 wavevectors, and a listed mode's share of the heat is that of all its equivalent wavevectors together. The modes nearest Γ also stand for the longer waves that the mesh misses, so their shares, and those of the lowest frequencies, depend on the mesh.", "Tunnelling between branches is in the conductivity, and is left out of the shares of the heat and of the medians.", "Wavevectors q are in the reciprocal axes of the conventional cell.", "The values leave out spin–orbit coupling."], "caution": "Some of these results are doubtful; see the notes after them.", "structure": {"cell": {"a": 4.079, "c": 20.369}, "sites": [["Sr", "2a", 0, 0, 0], ["La", "4e", 0, 0, 0.1794], ["Ta", "4e", 0, 0, 0.3957], ["N", "4e", 0, 0, 0.3021], ["N", "8g", 0, 0.5, 0.0895]], "relaxed_in": "r²SCAN", "starting_structure": "a calculated one, made by putting other elements into a structure from the Materials Project or the Crystallography Open Database and relaxing it with the learned potential PET-OMat"}, "values": {"conductivity_W_per_m_K": 5.2, "conductivity_by_axis_W_per_m_K": {"a": 6.6, "b": 6.6, "c": 2.4}, "isotopically_pure_conductivity_W_per_m_K": 5.2, "conductivity_in_100_nm_grains_W_per_m_K": 4.2, "conductivity_by_axis_within_one_100_nm_grain_W_per_m_K": {"a": 5.3, "b": 5.3, "c": 1.8}, "frequency_below_which_heat_is_carried_in_100_nm_grains_cm-1": {"50%": 96, "90%": 407}, "percent_of_heat_by_the_lowest_three_branches_in_100_nm_grains": 41, "lattice_thermal_diffusivity_mm2_per_s": 2.4, "isochoric_heat_capacity_MJ_per_m3_K": 2.17, "heat_carriers": {"median_free_path_nm": 14, "median_speed_km_per_s": 2.8, "median_lifetime_ps": 6.7, "percent_of_heat_capacity_that_carries_half_the_heat": 3.2}, "heat_carriers_along_the_best_direction": {"median_speed_km_per_s": 2.4, "median_lifetime_ps": 6.3, "percent_of_heat_capacity_that_carries_half_the_heat": 2.0}, "heat_carriers_along_the_worst_direction": {"median_speed_km_per_s": 1.9, "median_lifetime_ps": 13, "percent_of_heat_capacity_that_carries_half_the_heat": 0.4}, "frequency_below_which_heat_is_carried_cm-1": {"50%": 76, "90%": 380}, "percent_of_heat_by_frequency_cm-1": {"0 to 50": 29, "50 to 100": 31, "100 to 150": 6, "150 to 200": 3, "200 to 250": 3, "250 to 300": 4, "300 to 350": 8, "350 to 400": 7, "400 to 450": 1, "450 to 500": 3, "over 500": 4}, "percent_of_heat_by_branch": {"1": 16, "2": 19, "3": 15, "4": 6, "5": 5, "6": 1, "7 to 33": 38}, "modes_that_carry_the_most_heat": [{"branch": 3, "at": "q = (1/11, 0, 1/3)", "equivalent_wavevectors": 8, "frequency_cm-1": 47, "speed_km_per_s": 4.8, "lifetime_ps": 16, "percent_of_heat": 3.3}, {"branch": 3, "at": "q = (1/11, 0, 0)", "equivalent_wavevectors": 4, "frequency_cm-1": 40, "speed_km_per_s": 5.1, "lifetime_ps": 21, "percent_of_heat": 3.2}, {"branch": 2, "at": "q = (1/11, 0, 0)", "equivalent_wavevectors": 4, "frequency_cm-1": 29, "speed_km_per_s": 3.6, "lifetime_ps": 37, "percent_of_heat": 2.7}, {"branch": 2, "at": "q = (1/11, 0, 1/3)", "equivalent_wavevectors": 8, "frequency_cm-1": 32, "speed_km_per_s": 3.4, "lifetime_ps": 24, "percent_of_heat": 2.5}, {"branch": 1, "at": "q = (1/11, 0, 0)", "equivalent_wavevectors": 4, "frequency_cm-1": 21, "speed_km_per_s": 2.9, "lifetime_ps": 43, "percent_of_heat": 2.1}, {"branch": 1, "at": "q = (1/11, 0, 1/3)", "equivalent_wavevectors": 8, "frequency_cm-1": 28, "speed_km_per_s": 2.9, "lifetime_ps": 26, "percent_of_heat": 2.0}, {"branch": 3, "at": "q = (1/11, 1/11, 1/3)", "equivalent_wavevectors": 8, "frequency_cm-1": 65, "speed_km_per_s": 4.6, "lifetime_ps": 8.2, "percent_of_heat": 1.4}, {"branch": 2, "at": "q = (2/11, 1/11, 1/3)", "equivalent_wavevectors": 16, "frequency_cm-1": 52, "speed_km_per_s": 2.8, "lifetime_ps": 11, "percent_of_heat": 1.2}], "heat_capacity_weighted_anharmonic_linewidth_percent_of_frequency": 2.4, "cubic_forces_at_classical_thermal_displacements_percent_of_harmonic": 13, "four_phonon_percent_of_heat_carrying_phonons_scattering": 14, "tunnelling_percent_of_conductivity": 8}, "ground_state": {"method": "r²SCAN", "program": "dft", "energy_above_hull_meV_per_atom": 0, "magnetic_order": "none"}, "notes_on_the_results": {"notes": ["The conductivity would be 18% higher without four-phonon scattering, and 1% lower in the relaxation-time approximation.", "Our own correction for the longest sound waves, which phono3py's mesh samples poorly, gives 9% of the conductivity.", "The grains' walls are taken to scatter every phonon. The conductivity in grains includes 0.42 W/(m K) of tunnelling, which was calculated again with the walls' scattering added to the modes' widths. The values by axis within one grain include tunnelling.", "Tunnelling isn't calculated again for the mean values without four-phonon scattering and with one isotope of each element, but is held at 0.43 W/(m K).", "By the fitted force constants, the lowest optical mode at Γ is 66 cm⁻¹, moving the atoms mostly perpendicular to c, with 51% of its kinetic energy on Ta and 44% on La; and the lowest mode of the waves that double the cell, at the zone-boundary point q = (0, 0, 1), is 34 cm⁻¹, moving the atoms mostly perpendicular to c, with 48% of its kinetic energy on Ta and 44% on La. Under 40 cm⁻¹ the fit can be off by tens of cm⁻¹, and can hide a weak instability. A mode can be low because its atoms are heavy, so these shares needn't show which atom is held most loosely.", "A separate calculation of its harmonic spectrum, by frozen waves, found no imaginary mode at its own wavevectors.", "The remaining notes are on the crystal's structure and ground state.", "In r²SCAN, a gap as narrow as this crystal's is often half the real one, or less."]}, "run_times": {"this_property": ["Drawing of randomly displaced supercells: 1 s on 4 vCPUs (AMD EPYC).", "r²SCAN single point, 84 runs: from 14 s (44 atoms, 3×3×3 k-mesh) to 52 s (55 atoms, 4×4×4 k-mesh) on 16 vCPUs (AMD EPYC), summing to 35 min.", "r²SCAN DFPT permittivity and Born charges with their ground state (11 atoms, 243 k-points, further k-points of its own for the field's response): 31 s on 16 vCPUs (AMD EPYC).", "phono3py and FourPhonon, phonon Boltzmann transport with three-phonon scattering and randomly sampled four-phonon processes, after a fit of force constants to given forces (11 atoms, 726 three-phonon q-points): 2.8 min on 16 vCPUs (AMD EPYC).", "Together these used 10 vCPU-hours."]}}